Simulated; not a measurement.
{"material": "amorphous Ti₆₁Zr₃₉ oxide", "nominal_atomic_percent": {"O": 66.67, "Ti": 20.33, "Zr": 13.0}, "how_its_cells_were_made": "The learned potential PET-MAD-S 1.6 cooled 6 melts of about 100 atoms (starting temperature 3300 to 3900 K) at 73 to 85 K/ps, with its pressure corrected to DFT's, to 45% of their starting temperature, and then to 300 K in a few ps. VASP, in r²SCAN+rVV10 without spin, then relaxed each glass's atoms and volume at 0 K. Springs kept the hot anions from pairing. So fast a quench leaves more disorder than a real glass has, and the composition may really crystallise or unmix.", "cell": "Number 4 of 6. One cell's values scatter about the glass's.", "atoms_in_the_cell": {"O": 66, "Ti": 20, "Zr": 13}, "structure": {"method": "A learned potential's quench, last relaxed in r²SCAN+rVV10 by our DFT code.", "cubic_cell_side_angstrom": 10.396, "positions_angstrom": {"O": [[5.41, 0.97, 6.35], [9.14, 9.69, 9.12], [0.13, 10.35, 1.39], [7.6, 4.55, 9.45], [1.46, 6.18, 6.16], [8.41, 0.46, 6.67], [8.62, 5.69, 7.13], [7.89, 4.94, 2.93], [2.33, 3.88, 3.85], [3.72, 9.78, 3.49], [8.88, 2.11, 8.92], [9.93, 8.09, 6.46], [4.17, 6.09, 5.74], [6.11, 9.37, 1.35], [2.38, 8.68, 5.48], [2.54, 3.81, 6.87], [4.95, 1.19, 2.0], [0.12, 3.89, 5.05], [9.81, 6.54, 4.38], [0.26, 7.29, 8.92], [0.91, 8.65, 3.19], [8.89, 8.97, 3.35], [2.24, 5.22, 9.01], [8.82, 8.44, 0.85], [6.12, 5.91, 0.86], [4.7, 4.64, 8.13], [6.64, 10.35, 4.22], [0.23, 5.14, 2.66], [5.07, 4.74, 3.18], [3.43, 3.02, 1.49], [2.96, 5.63, 1.04], [8.11, 3.4, 5.15], [6.95, 5.91, 5.15], [6.91, 3.07, 7.56], [3.64, 9.81, 7.87], [0.8, 7.52, 0.95], [5.09, 7.52, 3.68], [3.38, 8.13, 1.64], [6.0, 3.15, 0.46], [8.59, 3.18, 1.24], [3.68, 0.27, 0.11], [2.51, 6.44, 3.57], [2.76, 1.37, 6.9], [2.83, 7.37, 7.9], [6.29, 9.44, 8.82], [1.0, 9.93, 7.49], [3.05, 2.34, 9.17], [6.48, 2.63, 3.29], [5.13, 8.93, 6.14], [5.46, 1.69, 8.99], [3.31, 1.62, 4.52], [7.39, 8.28, 5.77], [7.78, 0.74, 0.43], [0.61, 0.76, 4.7], [5.14, 3.49, 5.41], [5.74, 7.01, 7.49], [0.51, 2.51, 2.35], [9.09, 5.86, 0.65], [4.54, 7.37, 9.74], [0.69, 0.89, 9.48], [1.93, 9.11, 9.79], [8.86, 1.32, 3.05], [0.89, 3.34, 0.03], [0.21, 2.27, 7.12], [10.21, 4.51, 8.42], [7.71, 7.2, 9.2]], "Ti": [[4.42, 2.05, 0.19], [6.81, 10.13, 5.94], [6.54, 4.22, 4.5], [1.44, 3.69, 8.63], [1.24, 8.11, 6.94], [4.87, 8.48, 8.21], [3.16, 5.63, 7.11], [2.43, 0.43, 8.84], [2.59, 8.28, 3.58], [9.2, 6.17, 9.08], [1.16, 5.45, 4.47], [4.35, 9.74, 1.64], [0.15, 9.1, 10.33], [9.83, 0.59, 7.79], [7.08, 2.56, 9.38], [7.65, 4.77, 1.09], [8.66, 6.97, 5.77], [5.62, 7.21, 5.39], [10.13, 10.24, 3.32], [7.57, 9.3, 10.15]], "Zr": [[8.86, 3.56, 7.1], [9.95, 1.79, 0.6], [4.57, 6.33, 2.13], [1.57, 2.38, 5.38], [6.0, 5.89, 9.11], [4.36, 2.8, 3.34], [9.75, 7.23, 2.33], [3.67, 10.33, 5.7], [4.63, 2.69, 7.29], [2.4, 7.09, 10.04], [1.72, 4.08, 1.72], [6.99, 0.79, 2.45], [9.26, 3.41, 3.35]]}}, "density": {"method": "The volume that VASP's r²SCAN+rVV10 gave after the learned potential's quench.", "known_error": "It was 4% from the measured density (root mean square) in 45 oxide glasses and dense films.", "g_per_cm3": 4.73}, "thermal_conductivity": {"method": "Calculated by the harmonic theory of Allen and Feldman, in r²SCAN+rVV10 without spin, by our plane-wave PAW DFT code. That relaxed the cell's atoms again at its volume, to 0.003 eV/Å, and found its force constants by perturbation theory, at 500 eV and Γ. They were interpolated to 4×4×4 wavevectors, with the long-ranged forces of the Born charges. A mode's diffusivity sums its couplings to the others by the heat flux, and we gave that sum's delta function a Gaussian's standard deviation of 1.2 meV, which is four spacings of the lower half of the modes. The modes have Bose–Einstein statistics, and the structure is frozen at every temperature. Anharmonicity, the long free paths of sound waves, any electrons' heat and a film's interfaces are left out.", "known_error": "It usually reads low, and it failed its check on films. For about 55 bulk oxide glasses at room temperature, it gave a median 0.8 of the measured value, and 0.65 to 1.1 for eight in ten. About a quarter of those were measured as diffusivities, which we multiplied by our own heat capacities. For 19 oxide and nitride films the median was 0.8 too, but that range was 0.5 to 1.6, and it predicted the changes between one laboratory's films no better than assuming none. In–Zn and In–Ga–Zn oxides read 0.45 to 0.75, and no oxide of Hf or Zr could be checked. Other temperatures are nearly unchecked, and the cold values can be much lower still, as Si₃N₄'s was at 100 K.", "at_300_k_w_per_m_k": 1.22, "along_x_y_and_z_at_300_k_w_per_m_k": [1.24, 1.25, 1.15], "by_temperature_w_per_m_k": {"100 K": 0.538, "150 K": 0.797, "200 K": 0.986, "250 K": 1.12, "300 K": 1.22, "400 K": 1.33, "500 K": 1.4, "600 K": 1.44}}, "dielectric_response": {"method": "Perturbation theory in r²SCAN+rVV10 by our DFT code, on a shifted 2×2×2 mesh, with the ions' part from the harmonic modes at Γ. One soft mode can dominate that part in a cell.", "known_error": "These weren't themselves checked against measurements. In 356 oxide cells both constants were a median 2% above those of a method in VASP, whose static constant erred by about 25% against measured oxides. That one was 1.6 to 1.8 times too high for five of nine films with much La or Zr, and only 0.4 to 0.6 of the four highest measured constants, those of Nb₂O₅, SrTa₂O₆, LaLuO₃ and a bismuth borate.", "electronic_dielectric_constant": 5.48, "static_dielectric_constant": 36.4, "mean_born_charges_e": {"O": -2.68, "Ti": 5.27, "Zr": 5.52}}, "run_times": ["r²SCAN+rVV10 relaxation, perturbation theory with a field and Allen–Feldman sums in our DFT code (99 atoms): 581 s on 16 vCPUs (AMD EPYC)."]}